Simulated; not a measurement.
{"formula": "Zr4Cu2O", "space_group": "Fd-3m", "property": "magnetic moments under pressure", "method": {"name": "r²SCAN, from cells of slightly less and more volume with the shape and atoms relaxed, at 0 K", "program": "dft", "known_error": "In our tests of r²SCAN on three strongly magnetic metals, the net moment's fall with pressure was within 12% of the measured one in two of them, but three times too small in YFe₂, and in 29 crystals whose d ln m/d ln V was 1 or more, another meta-GGA found no magnetic order in half, and typically differed by a factor of two in the rest."}, "caution": "The crystal's structure or ground state is in some doubt; see the notes after the results.", "structure": {"origin_choice": 2, "cell": {"a": 12.271}, "sites": [["Zr", "16c", 0, 0, 0], ["Zr", "48f", 0.4424, 0.125, 0.125], ["Cu", "32e", 0.2083, 0.2083, 0.2083], ["O", "16d", 0.5, 0.5, 0.5]], "relaxed_in": "r²SCAN", "starting_structure": "a guess, made by putting other elements into another crystal's structure, and relaxing or resizing it with learned potentials"}, "values": {"log_moment_slope_with_log_volume": 2.15, "hydrostatic_bulk_modulus_GPa": 144}, "ground_state": {"method": "r²SCAN", "program": "dft", "energy_above_hull_meV_per_atom": 0, "magnetic_order": "ferromagnetic", "kind_of_order_is_decided_in_this_method": false}, "notes_on_the_results": {"notes": ["With 2% less and more volume (steps of 0.02 in ln V), and the shape and atoms relaxed, in the same magnetic order, the pressure changes by +2.99 and −2.75 GPa, which is a bulk modulus of 144 GPa.", "The integral of the spin density's size, which is 0.18 μB per atom, changes by −3.86% when squeezed and by +4.73% when stretched, so d ln m/d ln V is 2.15. The net moment changes by −0.043 and +0.053 μB per formula unit.", "The remaining notes are on the crystal's structure and ground state.", "The magnetic order is undecided, since a rougher run with opposed spins, which are slight within the atomic spheres, ended near or below parallel spins and wasn't followed up. DFT often gives a metal weak moments that the real one lacks, so this one's may not be real."]}, "run_times": {"this_property": ["r²SCAN relaxation in a fixed cell, 3 runs (28 atoms, 6×6×6 k-mesh, spin-polarised): from 34 s (2 steps) to 51 s (3 steps) on 16 vCPUs (AMD EPYC), summing to 2.2 min."]}}